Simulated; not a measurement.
{"formula": "CaPbSn2S4", "space_group": "P2/m", "property": "band gap", "method": {"name": "HSE06, without phonons or spin–orbit coupling, but for the values that name the coupling", "program": "dft", "known_error": "In our tests on 27 semiconductors to which it gave under 1 eV, HSE06 missed the measured gap by 0.2 eV on average."}, "notes": ["The change that spin–orbit coupling makes to the gap is from HSE06 made self-consistent with it.", "In our tests on 16 gaps under 4 eV, HSE06 with the coupling was 0.2 eV narrower than measured on average, and it can be 1 eV narrower in an ionic crystal.", "Coordinates of k are in the reciprocal axes of the conventional cell.", "The remaining notes are on the crystal's structure and ground state.", "The ground state's two gaps alone don't show whether spin–orbit coupling has inverted the bands."], "caution": "Some of these results are doubtful; see the notes after them.", "values": {"band_gap_eV": 0.36, "gap_type": "indirect", "valence_top_at": "Γ", "conduction_bottom_at": "zone-boundary point k = (0.5, 0.5, −0.5)", "least_direct_gap_eV": 0.4, "least_direct_gap_at": "zone-boundary point k = (0.5, 0.5, −0.5)", "band_gap_with_spin_orbit_eV": 0.0}, "structure": {"cell": {"a": 7.128, "b": 4.102, "c": 7.134, "beta": 109.32}, "sites": [["Ca", "1a", 0, 0, 0], ["Pb", "1f", 0, 0.5, 0.5], ["Sn", "1e", 0.5, 0.5, 0], ["Sn", "1g", 0.5, 0, 0.5], ["S", "2m", 0.2524, 0, 0.76], ["S", "2n", 0.2462, 0.5, 0.2397]], "relaxed_in": "r²SCAN+rVV10", "starting_structure": "a calculated one from the Alexandria database"}, "ground_state": {"method": "r²SCAN+rVV10", "program": "dft", "energy_above_hull_meV_per_atom": 76, "band_gap_eV": 0.18, "band_gap_with_spin_orbit_eV": 0.08, "magnetic_order": "none"}, "notes_on_the_results": {"notes": ["With the coupling, any gap is under 0.05 eV."]}, "run_times": {"this_property": ["HSE06 single point with band energies, 4 runs (8 atoms): from 10 s (48 k-points, bands at 5 k-points) to 25 s (80 k-points, bands at 5 k-points) on 16 vCPUs, summing to 69 s.", "HSE06+SOC single point with band energies (8 atoms, 48 k-points, bands at 1 k-point): 86 s on 16 vCPUs (Intel Xeon).", "Together these used 41 vCPU-minutes."]}}